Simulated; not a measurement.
{"title": "Diffusion of Sn through β-W, by vacancies", "series": ["Guests in β-W, on the host's site", "Sn in elemental metals, on the host's site"], "method": "Plane-wave PAW DFT in our DFT code, in a neutral periodic cell of the ideal crystal, of fixed size, at 0 K, with no zero-point energy or spin–orbit coupling. The learned potentials PET-MAD-S 1.6 and PET-OMat-S 1.0 proposed starting structures, and give none of the values. r²SCAN relaxed them with quicker settings: a 2×2×2 k-mesh, a smearing of 0.2 eV, coarser grids, larger cores for a host's late metals, and plane waves that fade out around 390 eV. r²SCAN's energies are single points at those structures, on a 5×5×5 mesh (interpolated from a coarser one) with that cutoff at 390 eV and a search for lower electronic and magnetic states, and are extrapolated from a smearing of 0.1 eV to none. PBEsol, RPBE and optB86b-vdW gave single points on the coarse mesh, with spin only where r²SCAN has moments and with those structures stretched to each one's own lattice, and take r²SCAN's correction for the mesh.", "search": "As the barrier was high, each potential led a search of its own. In the one that is kept, the potential found 16 forms and tried 57 paths between them. Over both, r²SCAN made 43 relaxations, screened the saddles that could matter by single points, and made 17 climbing-image elastic bands, from bent starts. No saddle's vibrations were calculated. The search allows one vacancy, within 5.1 Å of the guest, and at most one host atom on a wrong site, so it leaves out clusters of vacancies. This is diffusion through the perfect lattice, while in a real film grain boundaries are often much faster.", "definitions": "The migration barrier is the highest saddle of the lowest path found on which the guest can travel without end, over the defect's lowest form. The pair has to travel as a whole, so the vacancy must also get round the guest, or leave it and come back. A binding energy is positive where the two attract. The activation energies are the highest saddle over the lone guest on its site, with and without the cost of making the vacancy, and hold at low temperature while few guests are paired. But where a vacancy costs less than the binding energy, most guests on these sites are paired in equilibrium, so the one with equilibrium vacancies counts from the pair, and equals the migration barrier. Clusters aren't allowed for. A guest that prefers another sort of site has to pay that difference too. A removed host atom joins the host. A relaxation volume is by how much the defect would swell a free crystal, and directions are on the conventional cell's three axes.", "known_errors": "Against measurements, the main method's activation energies were 7% off on average (0.23 eV, and at worst 32% too low, for Pt in Pt) for self-diffusion in 9 metals, and 6% off on average (0.22 eV, and at worst 17% too high, for Al in Zr) for 14 solutes in Ni, W, Ti and Zr. Differences between guests in one host were off by 0.28 eV, which is 74% of their mean size, and 10 of the 11 over 0.3 eV had the right sign. That misses our mark for the differences. The barrier wasn't checked apart from the other terms. In tests, a final mesh 1.6 times as dense moved 9 barriers by 0.01 eV on average (0.4% of their size, and 0.03 eV at most), and 21 vacancies' formation energies by 0.03 eV on average (1.4% of their size, and 0.13 eV at most). Cells of twice the size moved 14 barriers by 0.09 eV on average (3.0% of their size, and 0.39 eV at most), and 12 vacancies' formation energies by 0.07 eV on average (2.3% of their size, and 0.29 eV at most). VASP in our DFT code's place moved 7 barriers by 0.01 eV on average (0.3% of their size, and 0.02 eV at most), and 4 vacancies' formation energies by 0.01 eV on average (0.3% of their size, and 0.02 eV at most). The search can miss a lower path or form. Of 53 routes that a test searched again, twice as hard and with other potentials, 4 ended with a saddle or a resting form over 0.1 eV lower, and 2 with one that much higher, by up to 23% of the barrier. Binding energies are less sure in proportion. The denser mesh moved 7 of them by 0.03 eV on average (9% of their size, and 0.06 eV at most), and the larger cells moved 10 by 0.04 eV (10%, and 0.14 eV at most).", "host": {"name": "β-W", "structure": "A15 (the β phase)", "space_group": "Pm-3n (223)", "r²SCAN lattice constants, Å": [5.054, 5.054, 5.054], "r²SCAN bulk modulus, GPa": 314, "supercell": "128 sites, at least 14.29 Å from their images"}, "values": {"migration barrier, eV": {"r²SCAN": 3.46, "PBEsol": 3.32, "RPBE": 3.29, "optB86b-vdW": 3.27}, "vacancy's formation energy, eV": {"r²SCAN": 3.76, "PBEsol": 3.75, "RPBE": 3.47, "optB86b-vdW": 3.61}, "activation energy with equilibrium vacancies, eV": {"r²SCAN": 6.34, "PBEsol": 6.18, "RPBE": 5.85, "optB86b-vdW": 5.95}, "binding energy of the lowest pair, eV": {"r²SCAN": 0.88, "PBEsol": 0.89, "RPBE": 0.91, "optB86b-vdW": 0.92}, "activation energy at a fixed concentration of vacancies, eV": {"r²SCAN": 2.58, "PBEsol": 2.43, "RPBE": 2.38, "optB86b-vdW": 2.34}, "the path's highest hop that moves the guest": {"in which": "the guest moves 2.34 Å", "its top over the lowest pair, eV": {"r²SCAN": 1.48, "PBEsol": 1.39, "RPBE": 1.35, "optB86b-vdW": 1.37}}, "directions": "That barrier is for travel in all three dimensions.", "agreement": "r²SCAN, PBEsol, RPBE and optB86b-vdW put the migration barrier from 3.27 to 3.46 eV, a spread of 5% of r²SCAN's value."}, "rates": {"about": "Each is log₁₀ of a rate in s⁻¹, as ν exp(−E/kT) with that functional's energy. ν is 3.5 THz, the frequency in a sine-shaped well of the limiting hop's r²SCAN height, length and mass. That leaves out the entropy and the number of equivalent hops, which can add two or more decades, and an error of 0.1 eV is 0.75 decades at 400 °C.", "one pair's passages over the highest saddle": {"100 °C": {"r²SCAN": -34.2, "PBEsol": -32.2, "RPBE": -31.9, "optB86b-vdW": -31.6}, "400 °C": {"r²SCAN": -13.4, "PBEsol": -12.3, "RPBE": -12.1, "optB86b-vdW": -11.9}, "800 °C": {"r²SCAN": -3.7, "PBEsol": -3.0, "RPBE": -2.9, "optB86b-vdW": -2.8}}, "one guest atom's, with equilibrium vacancies": {"100 °C": {"r²SCAN": -73.1, "PBEsol": -70.9, "RPBE": -66.5, "optB86b-vdW": -67.8}, "400 °C": {"r²SCAN": -34.9, "PBEsol": -33.7, "RPBE": -31.3, "optB86b-vdW": -32.0}, "800 °C": {"r²SCAN": -17.2, "PBEsol": -16.5, "RPBE": -14.9, "optB86b-vdW": -15.4}}}, "the lowest form, in r²SCAN": {"form": "The guest is on a site of W, 0.38 Å from its centre. Empty site: W (2.1 Å from the guest).", "guest's nearest atoms' distances, Å": {"W": [2.76, 2.76, 2.87, 2.99, 2.99, 2.99, 2.99, 2.99, 2.99, 3.26, 3.26, 3.26, 3.26]}, "guest's Bader charge, e": 0.15, "guest's Bader volume, Å³": 18.7, "guest's moment, μB": 0.0, "relaxation volume, Å³": -3.5, "atoms around the guest (x y z from it, Å)": "W -0.93 0.00 -2.60; W -0.93 0.00 2.60; W 2.87 0.00 0.00; W -0.89 -2.55 -1.29; W -0.89 2.55 -1.29; W -0.89 -2.55 1.29; W -0.89 2.55 1.29; W 1.63 2.50 0.00; W 1.63 -2.50 0.00; W 1.63 1.27 -2.53; W 1.63 1.27 2.53; W 1.63 -1.27 -2.53; W 1.63 -1.27 2.53"}, "the highest saddle, in r²SCAN": {"on a hop in which": "an atom of W moves 2.66 Å", "that atom's nearest atoms' distances, Å": {"W": [2.49, 2.61, 2.66, 2.67, 2.81, 3.13, 3.19]}, "guest's nearest atoms' distances, Å": {"W": [2.79, 2.84, 2.84, 2.86, 2.89, 2.9, 2.9, 2.9, 2.91, 2.92, 2.96, 3.27]}, "guest's Bader charge, e": -0.29, "guest's Bader volume, Å³": 18.3, "guest's moment, μB": 0.0, "relaxation volume, Å³": -2.7, "atoms around the guest (x y z from it, Å)": "W -1.20 -0.03 2.52; W 2.53 -1.26 -0.17; W 2.53 1.30 -0.10; W -0.08 2.61 1.17; W -0.13 -2.65 1.14; W -0.07 -2.54 -1.40; W -0.06 2.55 -1.39; W -2.60 1.29 -0.10; W -2.61 -1.28 -0.10; W 1.21 0.00 -2.66; W -1.33 0.01 -2.64; W 1.68 -1.25 2.51"}, "path": {"about": "Energies here are r²SCAN's with the quicker settings, over form A, which is the lowest with the final ones. These hops can be repeated without end, and each round advances the guest by 2.92 Å along [1 -1 1] on average.", "forms": {"A": {"energy, eV": 0.0, "form": "The guest is on a site of W, 0.38 Å from its centre. Empty site: W (2.1 Å from the guest)."}, "B": {"energy, eV": 1.08, "form": "The guest is on a site of W, 0.34 Å from its centre. Empty site: W (2.5 Å from the guest)."}, "C": {"energy, eV": 0.26, "form": "The guest is on a site of W, 0.15 Å from its centre. Empty site: W (2.7 Å from the guest)."}, "D": {"energy, eV": 1.21, "form": "The guest is on a site of W, 0.01 Å from its centre. Empty site: W (4.4 Å from the guest)."}}, "hops": [{"from": "A", "to": "B", "in which": "an atom of W moves 2.97 Å", "top, eV": 3.44}, {"from": "B", "to": "C", "in which": "the guest moves 2.34 Å", "top, eV": 1.5}, {"from": "C", "to": "D", "in which": "an atom of W moves 2.66 Å", "top, eV": 3.47}, {"from": "D", "to": "C", "in which": "an atom of W moves 2.66 Å", "top, eV": 3.47}, {"from": "C", "to": "B", "in which": "the guest moves 2.34 Å", "top, eV": 1.5}, {"from": "B", "to": "A", "in which": "an atom of W moves 2.97 Å", "top, eV": 3.44}]}, "run_times": ["r²SCAN relaxation of the perfect supercell, in our DFT code (128 atoms): 149 s on 16 vCPUs (AMD EPYC).", "r²SCAN single points at the full cutoff, on the fine mesh with a search for lower electronic states, and on the coarse mesh, in our DFT code, 2 runs (127 to 128 atoms): 1,585 to 1,845 s each on 16 vCPUs (AMD EPYC).", "single points in PBEsol, RPBE, optB86b-vdW, in our DFT code, 2 runs (127 to 128 atoms): 244 to 515 s each on 8 vCPUs (AMD EPYC, Intel Xeon).", "relaxations of a reference crystal or molecule in each functional, in our DFT code, 6 runs (1 to 8 atoms): 4 to 49 s each on 8 vCPUs (AMD EPYC, Intel Xeon).", "a search for forms and paths with the learned potential PET-OMat-S 1.0, which only proposes structures (127 atoms): 449 s on 8 vCPUs (AMD EPYC).", "a stretch of the search for the lowest path, which is many r²SCAN relaxations and elastic bands, in our DFT code, 2 runs (127 atoms): 267 to 294 s each on one H100.", "a search for forms and paths with the learned potential PET-MAD-S 1.6, which only proposes structures (127 atoms): 1,141 s on 8 vCPUs (AMD EPYC).", "r²SCAN single points at the full cutoff, on the fine mesh with a search for lower electronic states, and on the coarse mesh, in our DFT code, 5 runs (127 to 128 atoms): 40 to 51 s each on one H100.", "single points in PBEsol, RPBE, optB86b-vdW, in our DFT code, 2 runs (127 to 128 atoms): 11 to 34 s each on one H100.", "a search for single sites' forms with the learned potential PET-OMat-S 1.0, which only proposes structures, 2 runs (127 to 128 atoms): 66 to 519 s each on 4 vCPUs (AMD EPYC, Intel Xeon).", "r²SCAN relaxations of one site, in our DFT code, 2 runs (127 to 128 atoms): 522 to 580 s each on 8 vCPUs (Intel Xeon, Intel Xeon 6975P-C)."]}